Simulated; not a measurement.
{"formula": "InNbCl6", "space_group": "C2/m", "property": "refractive index and optical absorption", "method": {"name": "r²SCAN+rVV10 by independent particles, moved to HSE06's gap, without excitons, local fields, phonons or spin–orbit coupling", "program": "dft", "known_error": "In our tests on 54 crystals with direct gaps over 1.2 eV, it missed the refractive index measured below the gap by 3% on average, while Abbe numbers were about a quarter too high, and absorption near the edge was often only half the measured."}, "notes": ["The onsets share the error of HSE06's gap. We have no test on such crystals, and in our tests on other compounds of early transition metals HSE06 was usually wider than the measured gap, mostly an edge of absorption, by 0.4 to 1.0 eV.", "Coordinates of k are in the reciprocal axes of the conventional cell.", "The remaining notes are on the crystal's structure and ground state.", "The gap of a halide in r²SCAN+rVV10 is typically 25 to 35% too narrow, by our tests."], "caution": "The crystal's structure or ground state is in some doubt; see the notes after the results.", "structure": {"cell": {"a": 7.88, "b": 9.241, "c": 6.189, "beta": 107.4}, "sites": [["In", "2a", 0, 0, 0], ["Nb", "2d", 0, 0.5, 0.5], ["Cl", "4i", 0.2166, 0, 0.5558], ["Cl", "8j", 0.0994, 0.3206, 0.7811]], "relaxed_in": "r²SCAN+rVV10", "starting_structure": "a guess, made by putting other elements into a known structure and scaling its cell"}, "values": {"refractive_index_at_long_wavelengths": 2.24, "electronic_permittivity": 5.03, "refractive_index_at_589_nm": 2.5, "refractive_index_at_589_nm_by_polarisation": {"at 31° from c": 2.41, "along b": 2.45, "at 48° from a": 2.64}, "birefringence_at_long_wavelengths": 0.104, "birefringence_at_589_nm": 0.239, "abbe_number": null, "onset_of_direct_absorption_at_1_per_μm_eV": 2.45, "onset_above_band_gap_eV": 0.0, "onset_of_direct_absorption_at_10_per_μm_eV": 2.7, "direct_absorption_at_589_nm_per_μm": 0, "efficiency_of_an_ideal_solar_cell_0.5_μm_thick_by_direct_absorption_percent": 13.5}, "ground_state": {"method": "r²SCAN+rVV10", "program": "dft", "energy_above_hull_meV_per_atom": 112, "magnetic_order": "none"}, "notes_on_the_results": {"notes": ["Every transition is moved up by 0.58 eV, which makes the least direct gap 2.45 eV, as in HSE06. That is also its band gap.", "The transition across r²SCAN+rVV10's least direct gap, at the zone-boundary point k = (1, 0, −0.5), is allowed: its Kane energy 2|p|²/m is 1.17 eV, as a mean over polarisations.", "Some polarisation reaches 1 per μm at 2.45 eV, and at 2.62 eV all of them do, a spread of 0.17 eV. The first polarisation lies at 48° from a and the last at 31° from c, 90° apart.", "Up to 9 eV, the mean ε₂, smoothed by 0.1 eV, has peaks of 5.9 at 4.0 eV and 7.5 at 6.2 eV.", "The mean index rises by 0.3927 from 656 to 486 nm, for an Abbe number of 3.8, which doesn't count, since the crystal absorbs at or near those wavelengths.", "Sunlight (AM1.5G) offers 6.9 mA/cm² above the band gap of 2.45 eV, of which a film 500 nm thick on a mirror, with no reflection at its front, absorbs 6.8. With only the radiative loss of a perfect absorber with that gap, a film's efficiency would be 13.5%.", "The remaining notes are on the crystal's structure and ground state.", "The crystal's relaxation moved far from the starting structure.", "The crystal's strongest bonds, judged by their lengths, formed layers before its relaxation, and now form a three-dimensional network."]}, "run_times": {"this_property": ["HSE06 single point with band energies (8 atoms, 45 k-points, bands at 7 k-points): 10 s on 16 vCPUs (Intel Xeon).", "r²SCAN+rVV10 single point with independent-particle optics (8 atoms, 84 k-points, 79 bands, k·p interpolation between the k-points): 36 s on 4 vCPUs (Intel Xeon).", "r²SCAN+rVV10 single point with independent-particle optics (8 atoms, 84 k-points, 1 k-point for the optics, 20 empty bands): 22 s on 4 vCPUs (Intel Xeon).", "Together these used 6.5 vCPU-minutes."]}}